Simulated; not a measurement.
{"material": "VRh₃ on GaAs(001)", "family": "metallic compounds on III–V and II–VI semiconductors", "design": {"semiconductor": "GaAs", "face": "(001)", "contact": "VRh3"}, "name": "VRh₃ on GaAs(001)", "semiconductor": "GaAs", "semiconductor_face": "(001)", "contact": "VRh3", "contact_structure": "relaxed from COD 1523066", "contact_space_group": "Pm-3m", "spin": "none, so any magnetic order is left out", "terminating_element": null, "segregated_element": null, "method": "Periodic cells of alternating semiconductor and contact, each with two interfaces and its own orientation of the contact, which takes the strain. The learned potential PET-MAD chose each cell's endings and arrangement. Our DFT code then relaxed all but the semiconductor's middle in r²SCAN (PAW, 480 eV). A barrier joins r²SCAN's Fermi level to the bulk's HSE06 band edges through the electrostatic potential in that middle, with spin–orbit coupling in the valence edge. It and the interface energy are means of the cell's two interfaces. The interface energy is against the bulk semiconductor and the strained contact, whose strain energy is the learned potential's, at the chemical potentials given, which are in the middle of any range that is left free, and against the pure element for any added atoms. That with no reservoir has each cell at the potentials that favour it least, of those that the two crystals allow. A relaxation has settled once its forces are under 0.12 eV/Å and the next step promises under 0.03 eV, or once they are under 0.35 eV/Å and two steps have gained under 0.03 eV.", "check_against_measurements": {"summary": "This method failed its comparison with measurements on such contacts. Against 47 published barriers of cleanly laid contacts on III–V crystals, nearly all pure metals and two on an antimony-covered face, it was 0.30 eV off (root mean square), and 0.19 eV too low on average. The difference between two contacts on one crystal was 0.22 eV off, which is worse than the 0.17 eV of predicting none, though the difference between two semiconductors under one metal did beat that. These compounds, the ordered alloys and interface energies are unchecked. So these values are this method's, and aren't known to be a real contact's.", "properties": {}}, "notes": ["arsenic's chemical potential is against its layers as r²SCAN relaxed them, which lie much further apart than in grey arsenic", "every interface is clean and at 0 K; the search lets the outer 3 to 4 Å of each crystal mix, which for a reactive metal can take up most or all of the contact, as that may be only 11 Å thick", "the search is short and can miss the lowest arrangement, and the barriers have no image lowering or band bending", "the k-mesh is shifted to leave out the zone's centre, so states at a band's very edge aren't sampled; a negative barrier means that the Fermi level lies in the band, and its size is rough", "VASP supplied the band edges' small steps from the k-mesh to the true extrema, and the spin–orbit shift"], "caution": "Some of these results are doubtful; see the notes after them.", "electron_barrier_eV": 0.63, "hole_barrier_eV": 0.6, "hse06_band_gap_eV": 1.23, "interface_energy_J_per_m2": 0.56, "interface_energy_with_no_reservoir_J_per_m2": 0.99, "values_are": "means over the cells", "cells_without_a_result": 0, "barrier_standard_error_eV": 0.11, "barrier_standard_error_is": "from these cells' scatter", "chemical_potentials_against_the_elements_eV": {"Ga": -0.45, "As": -0.45, "V": -0.83, "Rh": -0.28}, "cells": [{"contact_face": "(100)", "contact_strains_percent": [6.2, 6.2], "area_angstrom2": 64.3, "formula": "As36Ga32Rh56V16", "electron_barrier_eV": 0.34, "hole_barrier_eV": 0.89, "interface_energy_J_per_m2": -0.04, "k_mesh": [4, 4, 1], "largest_force_eV_per_angstrom": 0.049, "relaxation_settled": true, "thickest_mixed_layer_angstrom": 0.0, "contact_atoms": 72, "contact_atoms_over_3.6_angstrom_from_the_semiconductors": 48, "structure_from_the_learned_potential": {"lattice_angstrom": [[8.019, 0.0, 0.0], [0.0, 8.019, 0.0], [0.002, 0.014, 39.773]], "species": ["Rh", "Rh", "Rh", "Rh", "V", "V", "V", "V", "Rh", "Rh", "Rh", "Rh", "Rh", "Rh", "Rh", "Rh", "As", "As", "As", "As", "Ga", "Ga", "Ga", "Ga", "As", "As", "As", "As", "Ga", "Ga", "Ga", "Ga", "As", "As", "As", "As", "Ga", "Ga", "Ga", "Ga", "As", "As", "As", "As", "Ga", "Ga", "Ga", "Ga", "As", "As", "As", "As", "Ga", "Ga", "Ga", "Ga", "As", "As", "As", "As", "Ga", "Ga", "Ga", "Ga", "As", "As", "As", "As", "Ga", "Ga", "Ga", "Ga", "As", "As", "As", "As", "Ga", "Ga", "Ga", "Ga", "As", "As", "As", "As", "Rh", "Rh", "Rh", "Rh", "Rh", "Rh", "Rh", "Rh", "V", "V", "V", "V", "Rh", "Rh", "Rh", "Rh", "Rh", "Rh", "Rh", "Rh", "Rh", "Rh", "Rh", "Rh", "V", "V", "V", "V", "Rh", "Rh", "Rh", "Rh", "Rh", "Rh", "Rh", "Rh", "Rh", "Rh", "Rh", "Rh", "V", "V", "V", "V", "Rh", "Rh", "Rh", "Rh", "Rh", "Rh", "Rh", "Rh", "Rh", "Rh", "Rh", "Rh"], "cartesian_positions_angstrom": [[0.259, 2.026, -14.676], [4.269, 6.036, -14.676], [7.752, 5.972, -14.68], [3.743, 1.962, -14.68], [6.035, 4.219, -14.614], [2.025, 0.21, -14.614], [5.99, 7.786, -14.617], [1.98, 3.777, -14.617], [6.013, 1.992, -13.299], [2.003, 6.002, -13.298], [4.009, 8.008, -12.901], [-0.0, 3.998, -12.9], [-0.001, 8.007, -12.957], [4.008, 3.997, -12.957], [6.016, 6.001, -12.623], [2.007, 1.991, -12.623], [7.782, 1.976, -11.551], [3.772, 5.986, -11.551], [4.248, 2.01, -11.547], [0.238, 6.02, -11.547], [2.006, 2.0, -10.096], [6.016, 6.009, -10.096], [2.006, 6.01, -9.764], [6.016, 2.0, -9.764], [2.002, 3.924, -8.537], [2.008, 0.077, -8.538], [6.013, 7.933, -8.537], [6.018, 4.086, -8.537], [4.01, 4.008, -7.099], [4.01, 8.018, -7.094], [0.001, -0.002, -7.099], [0.001, 4.008, -7.094], [3.999, 6.011, -5.686], [4.022, 2.003, -5.686], [8.031, 6.013, -5.687], [8.008, 2.002, -5.686], [6.015, 2.005, -4.253], [6.015, 6.015, -4.253], [2.005, 2.005, -4.253], [2.005, 6.015, -4.253], [6.015, 4.01, -2.835], [6.015, 0.0, -2.835], [2.005, 4.01, -2.835], [2.005, 0.0, -2.835], [0.0, 0.0, -1.418], [0.0, 4.01, -1.418], [4.01, 0.0, -1.418], [4.01, 4.01, -1.418], [0.0, 2.005, 0.0], [0.0, 6.015, 0.0], [4.01, 2.005, 0.0], [4.01, 6.015, 0.0], [2.005, 6.015, 1.418], [2.005, 2.005, 1.418], [6.015, 6.015, 1.418], [6.015, 2.005, 1.418], [2.005, 0.0, 2.835], [2.005, 4.01, 2.835], [6.015, 0.0, 2.835], [6.015, 4.01, 2.835], [4.01, 4.01, 4.253], [4.01, 0.0, 4.253], [8.019, 4.01, 4.253], [8.019, 0.0, 4.253], [4.011, 6.025, 5.684], [4.008, 1.992, 5.685], [8.017, 6.002, 5.684], [8.019, 2.016, 5.684], [2.004, 2.008, 7.097], [2.003, 6.018, 7.092], [6.013, 2.008, 7.094], [6.014, 6.018, 7.098], [2.086, 4.014, 8.535], [1.924, 8.018, 8.536], [5.934, 4.009, 8.536], [6.096, 8.024, 8.536], [0.0, 4.012, 9.76], [4.01, 0.002, 9.76], [4.011, 4.011, 10.091], [0.001, 8.021, 10.092], [4.021, 6.252, 11.544], [0.011, 2.242, 11.544], [3.988, 1.765, 11.548], [-0.022, 5.775, 11.548], [-0.004, 0.0, 12.62], [4.006, 4.01, 12.62], [6.008, 6.016, 12.957], [6.008, 2.005, 12.905], [1.999, 2.006, 12.957], [1.998, 6.014, 12.905], [4.005, 0.0, 13.298], [8.014, 4.01, 13.298], [6.228, 8.042, 14.613], [5.789, 3.99, 14.612], [2.218, 4.032, 14.613], [1.779, -0.02, 14.612], [7.982, 1.739, 14.679], [8.044, 6.283, 14.68], [4.035, 2.273, 14.68], [3.973, 5.749, 14.679], [4.003, 0.001, 16.181], [4.005, 4.011, 16.684], [8.015, 0.002, 16.684], [8.013, 4.011, 16.181], [1.999, 2.007, 16.355], [2.001, 6.016, 16.499], [6.01, 2.006, 16.5], [6.009, 6.017, 16.355], [2.211, 0.074, 18.126], [1.787, 3.941, 18.122], [5.796, -0.069, 18.122], [6.221, 4.084, 18.126], [3.92, 1.82, 18.147], [4.088, 6.203, 18.148], [8.098, 2.193, 18.148], [7.93, 5.829, 18.147], [4.008, 0.003, 20.049], [4.004, 4.011, 19.699], [8.014, 0.002, 19.699], [8.018, 4.013, 20.049], [2.002, 2.006, 20.074], [2.001, 6.018, 19.727], [6.01, 2.008, 19.727], [6.011, 6.016, 20.074], [1.928, -0.209, 21.643], [2.076, 4.225, 21.646], [6.086, 0.215, 21.646], [5.938, 3.8, 21.643], [4.19, 2.092, 21.628], [3.821, 5.932, 21.627], [7.831, 1.923, 21.626], [8.2, 6.102, 21.628], [4.004, 0.003, 23.273], [4.009, 4.014, 23.42], [8.018, 0.004, 23.42], [8.014, 4.013, 23.272], [2.002, 2.011, 23.094], [2.004, 6.016, 23.592], [6.014, 2.007, 23.592], [6.012, 6.021, 23.094]]}, "structure_relaxed_in_r2scan": {"lattice_angstrom": [[8.019, 0.0, 0.0], [0.0, 8.019, 0.0], [-0.003, 0.012, 39.761]], "species": ["Rh", "Rh", "Rh", "Rh", "V", "V", "V", "V", "Rh", "Rh", "Rh", "Rh", "Rh", "Rh", "Rh", "Rh", "As", "As", "As", "As", "Ga", "Ga", "Ga", "Ga", "As", "As", "As", "As", "Ga", "Ga", "Ga", "Ga", "As", "As", "As", "As", "Ga", "Ga", "Ga", "Ga", "As", "As", "As", "As", "Ga", "Ga", "Ga", "Ga", "As", "As", "As", "As", "Ga", "Ga", "Ga", "Ga", "As", "As", "As", "As", "Ga", "Ga", "Ga", "Ga", "As", "As", "As", "As", "Ga", "Ga", "Ga", "Ga", "As", "As", "As", "As", "Ga", "Ga", "Ga", "Ga", "As", "As", "As", "As", "Rh", "Rh", "Rh", "Rh", "Rh", "Rh", "Rh", "Rh", "V", "V", "V", "V", "Rh", "Rh", "Rh", "Rh", "Rh", "Rh", "Rh", "Rh", "Rh", "Rh", "Rh", "Rh", "V", "V", "V", "V", "Rh", "Rh", "Rh", "Rh", "Rh", "Rh", "Rh", "Rh", "Rh", "Rh", "Rh", "Rh", "V", "V", "V", "V", "Rh", "Rh", "Rh", "Rh", "Rh", "Rh", "Rh", "Rh", "Rh", "Rh", "Rh", "Rh"], "cartesian_positions_angstrom": [[0.291, 2.018, -14.665], [4.3, 6.027, -14.665], [7.727, 5.983, -14.665], [3.717, 1.973, -14.665], [6.031, 4.197, -14.601], [2.021, 0.187, -14.601], [5.997, 7.813, -14.601], [1.987, 3.803, -14.601], [6.014, 1.996, -13.318], [2.004, 6.006, -13.318], [4.009, 8.01, -12.915], [-0.001, 4.0, -12.915], [-0.001, 8.01, -12.944], [4.008, 4.0, -12.944], [6.013, 6.006, -12.639], [2.003, 1.996, -12.639], [7.752, 1.986, -11.539], [3.742, 5.995, -11.539], [4.276, 2.006, -11.539], [0.266, 6.016, -11.539], [2.005, 2.0, -10.12], [6.015, 6.01, -10.12], [2.005, 6.01, -9.766], [6.015, 2.0, -9.766], [2.003, 3.923, -8.527], [2.007, 0.078, -8.528], [6.012, 7.932, -8.527], [6.016, 4.088, -8.528], [4.01, 4.007, -7.102], [4.01, 8.017, -7.098], [-0.0, -0.003, -7.102], [-0.0, 4.007, -7.098], [3.998, 6.011, -5.675], [4.021, 2.003, -5.675], [8.031, 6.013, -5.675], [8.008, 2.002, -5.676], [6.015, 2.005, -4.253], [6.015, 6.015, -4.253], [2.005, 2.005, -4.253], [2.005, 6.015, -4.253], [6.015, 4.01, -2.835], [6.015, 0.0, -2.835], [2.005, 4.01, -2.835], [2.005, 0.0, -2.835], [0.0, 0.0, -1.418], [0.0, 4.01, -1.418], [4.01, 0.0, -1.418], [4.01, 4.01, -1.418], [0.0, 2.005, 0.0], [0.0, 6.015, 0.0], [4.01, 2.005, 0.0], [4.01, 6.015, 0.0], [2.005, 6.015, 1.418], [2.005, 2.005, 1.418], [6.015, 6.015, 1.418], [6.015, 2.005, 1.418], [2.005, 0.0, 2.835], [2.005, 4.01, 2.835], [6.015, 0.0, 2.835], [6.015, 4.01, 2.835], [4.01, 4.01, 4.253], [4.01, 0.0, 4.253], [8.019, 4.01, 4.253], [8.019, 0.0, 4.253], [4.009, 6.026, 5.676], [4.007, 1.993, 5.676], [8.017, 6.003, 5.676], [8.02, 2.017, 5.676], [2.003, 2.006, 7.103], [2.003, 6.015, 7.099], [6.013, 2.006, 7.098], [6.013, 6.015, 7.103], [2.086, 4.012, 8.529], [1.921, 8.018, 8.529], [5.93, 4.008, 8.528], [6.095, 8.022, 8.528], [-0.002, 4.011, 9.767], [4.008, 0.001, 9.767], [4.008, 4.01, 10.122], [-0.002, 8.02, 10.122], [4.015, 6.283, 11.541], [0.005, 2.273, 11.541], [3.995, 1.738, 11.542], [-0.015, 5.747, 11.542], [-0.005, 0.001, 12.643], [4.004, 4.01, 12.643], [6.01, 6.015, 12.946], [6.01, 2.006, 12.918], [2.0, 2.006, 12.946], [2.0, 6.016, 12.918], [4.005, 0.001, 13.321], [8.014, 4.01, 13.321], [6.206, 8.037, 14.604], [5.812, 3.994, 14.604], [2.196, 4.027, 14.604], [1.802, -0.016, 14.604], [7.992, 1.713, 14.668], [8.036, 6.308, 14.668], [4.027, 2.298, 14.668], [3.983, 5.723, 14.668], [4.004, 0.001, 16.166], [4.006, 4.011, 16.667], [8.016, 0.001, 16.667], [8.014, 4.011, 16.166], [2.0, 2.007, 16.34], [2.0, 6.015, 16.457], [6.01, 2.006, 16.457], [6.01, 6.016, 16.34], [2.197, 0.073, 18.118], [1.802, 3.94, 18.117], [5.812, -0.07, 18.117], [6.207, 4.083, 18.118], [3.93, 1.801, 18.14], [4.079, 6.221, 18.14], [8.089, 2.212, 18.14], [7.94, 5.81, 18.14], [4.007, 0.002, 20.038], [4.004, 4.011, 19.702], [8.014, 0.002, 19.702], [8.017, 4.012, 20.038], [2.0, 2.005, 20.062], [2.0, 6.017, 19.729], [6.01, 2.007, 19.729], [6.01, 6.015, 20.062], [1.928, -0.195, 21.647], [2.074, 4.209, 21.648], [6.083, 0.199, 21.648], [5.937, 3.815, 21.647], [4.209, 2.083, 21.625], [3.802, 5.94, 21.625], [7.811, 1.93, 21.625], [8.218, 6.093, 21.625], [4.004, 0.002, 23.306], [4.006, 4.012, 23.426], [8.016, 0.002, 23.426], [8.014, 4.012, 23.306], [2.0, 2.008, 23.1], [2.001, 6.016, 23.598], [6.011, 2.006, 23.598], [6.01, 6.018, 23.1]]}}, {"contact_face": "(210)", "contact_strains_percent": [6.2, -5.0], "area_angstrom2": 64.3, "formula": "As31Ga32Rh50V14", "electron_barrier_eV": 0.81, "hole_barrier_eV": 0.41, "interface_energy_J_per_m2": 0.47, "rough_electron_barriers_at_the_semiconductors_upper_and_lower_faces_from_the_field_in_its_middle_eV": [0.75, 0.87], "depth_of_the_deepest_atom_whose_bonding_differs_from_the_bulks_angstrom": 4.2, "k_mesh": [4, 4, 1], "largest_force_eV_per_angstrom": 0.034, "relaxation_settled": true, "thickest_mixed_layer_angstrom": 1.3, "contact_atoms": 64, "contact_atoms_over_3.6_angstrom_from_the_semiconductors": 34, "structure_from_the_learned_potential": {"lattice_angstrom": [[8.019, 0.0, 0.0], [0.0, 8.019, 0.0], [-3.051, -1.131, 35.151]], "species": ["V", "Rh", "V", "Rh", "Rh", "Rh", "Rh", "Rh", "V", "V", "Rh", "Rh", "Rh", "Rh", "Rh", "Rh", "Ga", "Ga", "Ga", "Ga", "Rh", "Rh", "As", "As", "As", "As", "Ga", "Ga", "Ga", "Ga", "As", "As", "As", "As", "Ga", "Ga", "Ga", "Ga", "As", "As", "As", "As", "Ga", "Ga", "Ga", "Ga", "As", "As", "As", "As", "Ga", "Ga", "Ga", "Ga", "As", "As", "As", "As", "Ga", "Ga", "Ga", "Ga", "As", "As", "As", "As", "Ga", "Ga", "Ga", "Ga", "As", "As", "As", "As", "Ga", "Ga", "Ga", "Rh", "Rh", "As", "As", "Ga", "As", "Rh", "Rh", "Rh", "Rh", "Rh", "Rh", "V", "V", "Rh", "Rh", "Rh", "Rh", "Rh", "V", "Rh", "V", "Rh", "Rh", "Rh", "Rh", "Rh", "Rh", "V", "V", "Rh", "Rh", "Rh", "Rh", "Rh", "Rh", "V", "V", "Rh", "Rh", "Rh", "Rh", "Rh", "Rh", "V", "V", "Rh", "Rh", "Rh", "Rh"], "cartesian_positions_angstrom": [[1.027, 0.52, -13.556], [6.989, 4.539, -13.588], [4.97, 0.509, -13.511], [2.992, 4.54, -13.576], [4.99, 2.963, -12.894], [0.977, 2.962, -12.893], [6.997, 6.989, -12.814], [3.045, 6.959, -12.76], [0.999, 5.324, -12.063], [4.982, 5.339, -12.055], [2.991, 1.373, -12.053], [6.981, 1.362, -11.971], [1.034, 7.69, -11.037], [7.002, 3.904, -11.002], [2.984, 3.901, -10.931], [4.957, 7.762, -10.94], [0.82, 2.234, -10.493], [5.046, 2.228, -10.424], [7.135, 6.34, -10.401], [2.948, 6.279, -10.257], [5.11, 5.374, -9.441], [2.856, 1.434, -9.41], [6.364, 3.475, -8.598], [2.358, 3.629, -8.551], [5.652, 7.601, -8.54], [1.658, 7.581, -8.52], [0.241, 3.89, -7.13], [4.241, 4.268, -7.142], [3.77, 0.26, -7.129], [7.742, 7.898, -7.094], [3.983, 6.195, -5.671], [4.043, 2.193, -5.675], [8.007, 5.898, -5.689], [8.03, 1.905, -5.688], [6.015, 2.005, -4.253], [6.015, 6.015, -4.253], [2.005, 2.005, -4.253], [2.005, 6.015, -4.253], [6.015, 4.01, -2.835], [6.015, 0.0, -2.835], [2.005, 4.01, -2.835], [2.005, 0.0, -2.835], [0.0, 0.0, -1.418], [0.0, 4.01, -1.418], [4.01, 0.0, -1.418], [4.01, 4.01, -1.418], [0.0, 2.005, 0.0], [0.0, 6.015, 0.0], [4.01, 2.005, 0.0], [4.01, 6.015, 0.0], [2.005, 6.015, 1.418], [2.005, 2.005, 1.418], [6.015, 6.015, 1.418], [6.015, 2.005, 1.418], [2.005, 0.0, 2.835], [2.005, 4.01, 2.835], [6.015, 0.0, 2.835], [6.015, 4.01, 2.835], [4.01, 4.01, 4.253], [4.01, 0.0, 4.253], [8.019, 4.01, 4.253], [8.019, 0.0, 4.253], [4.012, 5.984, 5.729], [3.994, 2.029, 5.643], [8.025, 5.989, 5.68], [8.016, 2.025, 5.66], [5.982, 2.069, 7.038], [2.011, 2.117, 7.067], [6.051, 5.897, 7.136], [1.976, 5.922, 7.144], [1.978, 0.038, 8.359], [6.102, 0.02, 8.369], [6.096, 3.924, 8.68], [1.886, 3.962, 8.695], [4.115, 0.236, 9.688], [7.908, 1.003, 9.739], [3.994, 3.894, 10.122], [7.99, 3.521, 10.294], [1.858, 7.823, 10.885], [7.917, 6.121, 11.36], [3.982, 6.159, 11.483], [6.03, 2.275, 11.533], [1.781, 2.22, 11.584], [1.9, 4.976, 12.15], [4.216, 0.516, 12.133], [7.68, 0.43, 12.274], [5.983, 4.816, 12.242], [3.844, 3.105, 12.597], [-0.024, 3.151, 13.06], [5.889, 7.145, 13.222], [1.948, 7.226, 13.305], [3.922, 5.445, 13.94], [7.967, 5.622, 13.903], [5.941, 1.611, 14.022], [1.957, 1.577, 13.971], [3.939, 7.997, 14.755], [1.87, 4.034, 14.641], [7.985, 8.033, 14.859], [6.014, 4.025, 14.743], [3.916, 2.502, 15.496], [7.983, 2.456, 15.595], [1.95, 6.39, 15.688], [5.949, 6.445, 15.636], [3.989, 4.869, 16.527], [7.913, 4.861, 16.462], [1.916, 0.862, 16.494], [5.95, 0.876, 16.472], [3.957, 7.305, 17.298], [7.952, 7.266, 17.344], [1.942, 3.322, 17.271], [5.96, 3.265, 17.291], [3.93, 1.714, 18.087], [7.987, 1.703, 18.109], [1.989, 5.714, 18.172], [5.915, 5.705, 18.151], [3.954, 4.106, 19.014], [7.946, 4.125, 18.994], [1.946, 0.111, 18.985], [5.955, 0.133, 18.973], [3.961, 6.557, 19.794], [7.946, 6.56, 19.852], [1.949, 2.54, 19.782], [5.944, 2.537, 19.806], [3.943, 0.983, 20.638], [7.949, 1.001, 20.626], [1.951, 4.987, 20.664], [5.954, 4.977, 20.703]]}, "structure_relaxed_in_r2scan": {"lattice_angstrom": [[8.019, 0.0, 0.0], [0.0, 8.019, 0.0], [-3.087, -1.139, 35.169]], "species": ["V", "Rh", "V", "Rh", "Rh", "Rh", "Rh", "Rh", "V", "V", "Rh", "Rh", "Rh", "Rh", "Rh", "Rh", "Ga", "Ga", "Ga", "Ga", "Rh", "Rh", "As", "As", "As", "As", "Ga", "Ga", "Ga", "Ga", "As", "As", "As", "As", "Ga", "Ga", "Ga", "Ga", "As", "As", "As", "As", "Ga", "Ga", "Ga", "Ga", "As", "As", "As", "As", "Ga", "Ga", "Ga", "Ga", "As", "As", "As", "As", "Ga", "Ga", "Ga", "Ga", "As", "As", "As", "As", "Ga", "Ga", "Ga", "Ga", "As", "As", "As", "As", "Ga", "Ga", "Ga", "Rh", "Rh", "As", "As", "Ga", "As", "Rh", "Rh", "Rh", "Rh", "Rh", "Rh", "V", "V", "Rh", "Rh", "Rh", "Rh", "Rh", "V", "Rh", "V", "Rh", "Rh", "Rh", "Rh", "Rh", "Rh", "V", "V", "Rh", "Rh", "Rh", "Rh", "Rh", "Rh", "V", "V", "Rh", "Rh", "Rh", "Rh", "Rh", "Rh", "V", "V", "Rh", "Rh", "Rh", "Rh"], "cartesian_positions_angstrom": [[1.009, 0.532, -13.534], [6.986, 4.563, -13.602], [4.979, 0.526, -13.526], [2.986, 4.564, -13.559], [4.99, 2.979, -12.923], [0.97, 2.971, -12.934], [7.034, 6.999, -12.846], [3.053, 6.986, -12.808], [1.009, 5.306, -12.074], [4.973, 5.349, -12.062], [2.998, 1.387, -12.088], [6.977, 1.363, -12.06], [1.04, 7.706, -11.097], [6.97, 3.89, -11.032], [2.991, 3.904, -10.95], [4.975, 7.776, -11.013], [0.778, 2.24, -10.518], [5.051, 2.23, -10.426], [7.166, 6.343, -10.416], [2.95, 6.314, -10.284], [5.127, 5.421, -9.49], [2.823, 1.477, -9.463], [6.306, 3.506, -8.578], [2.33, 3.661, -8.582], [5.663, 7.652, -8.593], [1.702, 7.601, -8.511], [0.216, 3.933, -7.149], [4.22, 4.19, -7.142], [3.793, 0.168, -7.12], [7.75, 7.943, -7.129], [3.991, 6.135, -5.662], [4.036, 2.136, -5.672], [8.0, 5.941, -5.698], [8.031, 1.938, -5.697], [6.015, 2.005, -4.253], [6.015, 6.015, -4.253], [2.005, 2.005, -4.253], [2.005, 6.015, -4.253], [6.015, 4.01, -2.835], [6.015, 0.0, -2.835], [2.005, 4.01, -2.835], [2.005, 0.0, -2.835], [0.0, 0.0, -1.418], [0.0, 4.01, -1.418], [4.01, 0.0, -1.418], [4.01, 4.01, -1.418], [0.0, 2.005, 0.0], [0.0, 6.015, 0.0], [4.01, 2.005, 0.0], [4.01, 6.015, 0.0], [2.005, 6.015, 1.418], [2.005, 2.005, 1.418], [6.015, 6.015, 1.418], [6.015, 2.005, 1.418], [2.005, 0.0, 2.835], [2.005, 4.01, 2.835], [6.015, 0.0, 2.835], [6.015, 4.01, 2.835], [4.01, 4.01, 4.253], [4.01, 0.0, 4.253], [8.019, 4.01, 4.253], [8.019, 0.0, 4.253], [4.027, 5.975, 5.736], [4.01, 2.027, 5.64], [8.043, 5.985, 5.68], [8.037, 2.027, 5.66], [6.005, 2.06, 7.033], [2.038, 2.146, 7.073], [6.076, 5.853, 7.141], [1.993, 5.895, 7.158], [2.03, 0.044, 8.333], [6.132, -0.008, 8.348], [6.14, 3.891, 8.693], [1.903, 3.957, 8.741], [4.145, 0.288, 9.664], [7.994, 0.93, 9.657], [4.044, 3.945, 10.134], [8.028, 3.396, 10.312], [1.91, 7.756, 10.885], [7.902, 6.207, 11.456], [3.935, 6.17, 11.542], [5.997, 2.326, 11.522], [1.782, 2.163, 11.66], [1.851, 4.925, 12.208], [4.252, 0.543, 12.089], [7.709, 0.576, 12.198], [5.962, 4.855, 12.233], [3.833, 3.117, 12.62], [-0.081, 3.198, 13.11], [5.91, 7.197, 13.26], [1.897, 7.284, 13.28], [3.889, 5.468, 13.936], [7.947, 5.629, 13.927], [5.906, 1.638, 13.985], [1.928, 1.624, 14.027], [3.922, 8.016, 14.728], [1.832, 4.071, 14.741], [7.918, 8.041, 14.786], [5.962, 4.042, 14.768], [3.916, 2.513, 15.503], [7.935, 2.462, 15.598], [1.921, 6.441, 15.67], [5.921, 6.454, 15.638], [3.93, 4.884, 16.524], [7.918, 4.873, 16.47], [1.892, 0.875, 16.547], [5.908, 0.9, 16.486], [3.926, 7.314, 17.285], [7.918, 7.298, 17.304], [1.911, 3.315, 17.277], [5.93, 3.304, 17.296], [3.903, 1.721, 18.078], [7.94, 1.716, 18.103], [1.947, 5.723, 18.172], [5.879, 5.725, 18.186], [3.938, 4.117, 19.012], [7.924, 4.128, 19.009], [1.91, 0.124, 18.966], [5.923, 0.144, 18.958], [3.925, 6.56, 19.783], [7.923, 6.567, 19.824], [1.916, 2.553, 19.816], [5.918, 2.552, 19.824], [3.908, 1.001, 20.611], [7.939, 1.009, 20.609], [1.912, 4.987, 20.644], [5.932, 5.0, 20.695]]}}, {"contact_face": "(110)", "contact_strains_percent": [0.8, -5.0], "area_angstrom2": 96.5, "formula": "As48Ga46Rh88V25", "electron_barrier_eV": 0.59, "hole_barrier_eV": 0.63, "interface_energy_J_per_m2": 1.07, "depth_of_the_deepest_atom_whose_bonding_differs_from_the_bulks_angstrom": 5.7, "k_mesh": [4, 4, 1], "largest_force_eV_per_angstrom": 0.113, "relaxation_settled": true, "thickest_mixed_layer_angstrom": 1.3, "contact_atoms": 113, "contact_atoms_over_3.6_angstrom_from_the_semiconductors": 73, "structure_from_the_learned_potential": {"lattice_angstrom": [[4.01, 8.019, 0.0], [-8.019, 8.019, 0.0], [3.097, 3.024, 37.044]], "species": ["Rh", "Rh", "Rh", "Rh", "Rh", "Rh", "Rh", "Rh", "Rh", "Rh", "V", "Rh", "Rh", "Rh", "V", "Rh", "Rh", "V", "V", "V", "Rh", "Rh", "Rh", "Rh", "Rh", "Rh", "Rh", "Rh", "Rh", "Rh", "Ga", "As", "As", "As", "Ga", "Rh", "Ga", "As", "As", "As", "Rh", "Ga", "Ga", "Ga", "Ga", "Ga", "Ga", "As", "As", "As", "As", "As", "As", "Ga", "Ga", "Ga", "Ga", "Ga", "Ga", "As", "As", "As", "As", "As", "As", "Ga", "Ga", "Ga", "Ga", "Ga", "Ga", "As", "As", "As", "As", "As", "As", "Ga", "Ga", "Ga", "Ga", "Ga", "Ga", "As", "As", "As", "As", "As", "As", "Ga", "Ga", "Ga", "Ga", "Ga", "Ga", "As", "As", "As", "As", "As", "As", "Ga", "Ga", "Ga", "Ga", "Ga", "Ga", "As", "As", "As", "As", "As", "As", "Ga", "Ga", "Ga", "Ga", "Ga", "Ga", "Rh", "Ga", "As", "As", "As", "As", "As", "As", "Rh", "Rh", "Rh", "Rh", "Rh", "Rh", "Rh", "Rh", "Rh", "Rh", "V", "Rh", "Rh", "Rh", "Rh", "Rh", "V", "V", "V", "V", "Rh", "Rh", "Rh", "Rh", "Rh", "Rh", "Rh", "Rh", "Rh", "Rh", "V", "V", "V", "V", "V", "Rh", "Rh", "Rh", "Rh", "Rh", "Rh", "Rh", "Rh", "Rh", "Rh", "Rh", "Rh", "Rh", "Rh", "Rh", "V", "V", "V", "V", "V", "Rh", "Rh", "Rh", "Rh", "Rh", "Rh", "Rh", "Rh", "Rh", "Rh", "Rh", "Rh", "Rh", "Rh", "Rh", "V", "V", "V", "V", "V", "Rh", "Rh", "Rh", "Rh", "Rh"], "cartesian_positions_angstrom": [[-6.377, 7.89, -13.457], [-3.19, 9.46, -13.435], [-4.37, 11.863, -13.403], [-5.177, 5.477, -13.426], [0.076, 11.114, -13.428], [1.234, 8.68, -13.409], [-1.957, 7.088, -13.413], [-0.755, 4.686, -13.408], [0.464, 2.273, -13.394], [2.423, 6.257, -13.391], [-3.442, 13.864, -12.156], [-2.13, 11.439, -12.126], [3.432, 8.284, -12.118], [-5.352, 9.868, -12.072], [-1.69, 2.641, -12.073], [-2.978, 5.125, -12.097], [0.247, 6.683, -12.074], [-0.942, 9.129, -12.042], [-4.193, 7.462, -11.996], [1.447, 4.242, -11.998], [-6.438, 7.776, -10.81], [-3.096, 9.461, -10.726], [1.298, 8.786, -10.671], [0.18, 11.131, -10.708], [-1.956, 7.081, -10.623], [-4.277, 11.926, -10.595], [-5.318, 5.419, -10.66], [-0.77, 4.589, -10.643], [0.503, 2.234, -10.585], [2.51, 6.303, -10.536], [0.192, 6.604, -9.533], [-3.215, 5.29, -9.422], [-3.36, 13.944, -9.381], [1.58, 4.1, -9.326], [-1.963, 11.242, -9.371], [-4.287, 7.548, -9.253], [-1.701, 2.723, -9.173], [-2.044, 8.529, -8.674], [-6.283, 8.899, -8.702], [2.088, 7.952, -8.492], [0.11, 9.949, -8.257], [-0.179, 3.87, -7.376], [-0.491, 12.123, -7.223], [-7.89, 8.069, -7.002], [0.072, 7.883, -6.906], [-3.245, 12.152, -7.202], [-4.02, 8.12, -6.928], [0.001, 2.06, -5.651], [-0.044, 5.826, -5.727], [0.013, 10.043, -5.671], [-4.026, 6.01, -5.684], [-3.994, 10.185, -5.713], [-3.986, 14.014, -5.713], [-6.015, 6.015, -4.253], [-6.015, 10.024, -4.253], [2.005, 6.015, -4.253], [-2.005, 2.005, -4.253], [-2.005, 6.015, -4.253], [-2.005, 10.024, -4.253], [-6.015, 8.019, -2.835], [2.005, 4.01, -2.835], [2.005, 8.019, -2.835], [-2.005, 4.01, -2.835], [-2.005, 8.019, -2.835], [-2.005, 12.029, -2.835], [-4.01, 4.01, -1.418], [-4.01, 8.019, -1.418], [-4.01, 12.029, -1.418], [0.0, 0.0, -1.418], [0.0, 4.01, -1.418], [0.0, 8.019, -1.418], [-4.01, 6.015, 0.0], [-4.01, 10.024, 0.0], [-4.01, 14.034, 0.0], [0.0, 2.005, 0.0], [0.0, 6.015, 0.0], [0.0, 10.024, 0.0], [-2.005, 2.005, 1.418], [-2.005, 6.015, 1.418], [-2.005, 10.024, 1.418], [-6.015, 6.015, 1.418], [-6.015, 10.024, 1.418], [2.005, 6.015, 1.418], [-2.005, 4.01, 2.835], [-2.005, 8.019, 2.835], [-2.005, 12.029, 2.835], [-6.015, 8.019, 2.835], [2.005, 4.01, 2.835], [2.005, 8.019, 2.835], [0.0, 0.0, 4.253], [0.0, 4.01, 4.253], [0.0, 8.019, 4.253], [-4.01, 4.01, 4.253], [-4.01, 8.019, 4.253], [-4.01, 12.029, 4.253], [-0.019, 2.003, 5.677], [0.05, 5.991, 5.692], [-0.025, 10.044, 5.7], [-4.001, 6.012, 5.659], [-3.966, 10.04, 5.678], [-4.06, 14.024, 5.672], [-2.035, 14.013, 7.012], [-5.992, 10.091, 7.032], [-1.976, 6.006, 7.044], [1.979, 9.921, 7.103], [-2.009, 10.084, 7.188], [2.025, 6.03, 7.221], [-6.082, 8.039, 8.33], [-1.93, 3.983, 8.451], [-1.959, 7.972, 8.503], [1.702, 8.02, 8.642], [-2.1, 12.17, 8.627], [-5.802, 11.94, 8.63], [-0.132, 0.308, 9.588], [-4.068, 7.704, 9.628], [0.001, 11.936, 9.816], [0.173, 4.195, 9.884], [-0.537, 7.762, 10.559], [-2.529, 12.762, 11.109], [-1.908, 4.071, 11.151], [-5.322, 11.418, 11.17], [1.348, 6.002, 11.415], [-0.946, 10.17, 11.43], [-0.784, 1.891, 11.528], [-3.078, 6.206, 11.544], [-3.453, 15.108, 11.569], [-4.311, 9.122, 11.577], [-4.391, 4.345, 12.495], [0.551, 3.823, 12.528], [-0.782, 6.164, 12.622], [-3.074, 10.953, 12.673], [-6.501, 9.28, 12.683], [-4.62, 13.248, 12.692], [-5.309, 6.935, 12.694], [-2.131, 8.483, 12.736], [2.43, 7.703, 12.79], [1.075, 10.114, 12.776], [-1.867, 4.101, 13.83], [-3.09, 6.378, 14.038], [-5.447, 11.223, 14.158], [0.131, 8.098, 14.165], [-0.655, 1.781, 14.104], [-2.311, 12.988, 14.182], [-4.32, 8.93, 14.18], [1.308, 5.752, 14.212], [-3.451, 15.281, 14.205], [-1.074, 10.423, 14.241], [-4.074, 4.47, 15.445], [0.339, 3.707, 15.451], [-0.912, 6.058, 15.432], [-2.132, 8.424, 15.466], [-4.512, 13.29, 15.472], [-3.264, 10.916, 15.474], [-5.217, 6.903, 15.483], [2.37, 7.75, 15.488], [-6.524, 9.292, 15.491], [1.168, 10.123, 15.477], [-3.073, 6.452, 16.895], [-5.484, 11.286, 16.802], [0.128, 8.095, 16.736], [-2.269, 12.921, 16.782], [-0.676, 1.711, 16.862], [-1.874, 4.09, 16.861], [-4.292, 8.925, 16.848], [1.32, 5.725, 16.805], [-1.068, 10.462, 16.796], [-3.463, 15.283, 16.828], [-5.282, 6.891, 18.195], [0.353, 3.704, 18.181], [-2.071, 8.496, 18.191], [-4.496, 13.303, 18.195], [1.119, 10.088, 18.191], [-4.114, 4.459, 18.179], [-6.497, 9.287, 18.197], [-0.853, 6.107, 18.186], [-3.253, 10.914, 18.191], [2.338, 7.693, 18.199], [-4.28, 8.906, 19.533], [1.346, 5.695, 19.578], [-1.077, 10.488, 19.606], [-3.478, 15.299, 19.576], [-1.87, 4.089, 19.492], [-3.072, 6.474, 19.522], [-5.481, 11.293, 19.548], [0.131, 8.102, 19.578], [-2.281, 12.916, 19.565], [-0.672, 1.69, 19.539], [-6.493, 9.297, 20.914], [-0.871, 6.083, 20.903], [-3.284, 10.891, 20.895], [2.348, 7.7, 20.916], [-4.067, 4.487, 20.899], [-5.268, 6.897, 20.913], [0.326, 3.685, 20.906], [-2.101, 8.476, 20.908], [-4.484, 13.3, 20.916], [1.158, 10.117, 20.914], [-5.497, 11.3, 22.318], [0.134, 8.116, 22.262], [-2.261, 12.902, 22.291], [-0.677, 1.688, 22.296], [-3.064, 6.479, 22.325], [-4.296, 8.897, 22.282], [1.348, 5.685, 22.276], [-1.066, 10.486, 22.237], [-3.471, 15.306, 22.278], [-1.872, 4.105, 22.3]]}, "structure_relaxed_in_r2scan": {"lattice_angstrom": [[4.01, 8.019, 0.0], [-8.019, 8.019, 0.0], [3.081, 3.023, 37.032]], "species": ["Rh", "Rh", "Rh", "Rh", "Rh", "Rh", "Rh", "Rh", "Rh", "Rh", "V", "Rh", "Rh", "Rh", "V", "Rh", "Rh", "V", "V", "V", "Rh", "Rh", "Rh", "Rh", "Rh", "Rh", "Rh", "Rh", "Rh", "Rh", "Ga", "As", "As", "As", "Ga", "Rh", "Ga", "As", "As", "As", "Rh", "Ga", "Ga", "Ga", "Ga", "Ga", "Ga", "As", "As", "As", "As", "As", "As", "Ga", "Ga", "Ga", "Ga", "Ga", "Ga", "As", "As", "As", "As", "As", "As", "Ga", "Ga", "Ga", "Ga", "Ga", "Ga", "As", "As", "As", "As", "As", "As", "Ga", "Ga", "Ga", "Ga", "Ga", "Ga", "As", "As", "As", "As", "As", "As", "Ga", "Ga", "Ga", "Ga", "Ga", "Ga", "As", "As", "As", "As", "As", "As", "Ga", "Ga", "Ga", "Ga", "Ga", "Ga", "As", "As", "As", "As", "As", "As", "Ga", "Ga", "Ga", "Ga", "Ga", "Ga", "Rh", "Ga", "As", "As", "As", "As", "As", "As", "Rh", "Rh", "Rh", "Rh", "Rh", "Rh", "Rh", "Rh", "Rh", "Rh", "V", "Rh", "Rh", "Rh", "Rh", "Rh", "V", "V", "V", "V", "Rh", "Rh", "Rh", "Rh", "Rh", "Rh", "Rh", "Rh", "Rh", "Rh", "V", "V", "V", "V", "V", "Rh", "Rh", "Rh", "Rh", "Rh", "Rh", "Rh", "Rh", "Rh", "Rh", "Rh", "Rh", "Rh", "Rh", "Rh", "V", "V", "V", "V", "V", "Rh", "Rh", "Rh", "Rh", "Rh", "Rh", "Rh", "Rh", "Rh", "Rh", "Rh", "Rh", "Rh", "Rh", "Rh", "V", "V", "V", "V", "V", "Rh", "Rh", "Rh", "Rh", "Rh"], "cartesian_positions_angstrom": [[-6.361, 7.892, -13.466], [-3.172, 9.463, -13.45], [-4.34, 11.876, -13.404], [-5.17, 5.47, -13.431], [0.077, 11.114, -13.442], [1.257, 8.681, -13.414], [-1.932, 7.083, -13.437], [-0.74, 4.69, -13.403], [0.464, 2.269, -13.386], [2.445, 6.252, -13.398], [-3.433, 13.896, -12.14], [-2.111, 11.429, -12.123], [3.454, 8.251, -12.106], [-5.336, 9.881, -12.087], [-1.691, 2.668, -12.071], [-2.965, 5.117, -12.108], [0.266, 6.693, -12.095], [-0.906, 9.128, -12.042], [-4.2, 7.453, -12.012], [1.477, 4.224, -12.038], [-6.386, 7.796, -10.812], [-3.105, 9.444, -10.75], [1.34, 8.79, -10.655], [0.174, 11.094, -10.713], [-1.948, 7.119, -10.686], [-4.27, 11.925, -10.598], [-5.315, 5.418, -10.677], [-0.741, 4.615, -10.65], [0.48, 2.218, -10.604], [2.494, 6.301, -10.517], [0.17, 6.647, -9.55], [-3.184, 5.28, -9.497], [-3.349, 13.958, -9.378], [1.554, 4.107, -9.362], [-1.995, 11.242, -9.387], [-4.222, 7.539, -9.248], [-1.683, 2.713, -9.171], [-1.981, 8.532, -8.691], [-6.282, 8.865, -8.68], [2.07, 7.921, -8.465], [0.109, 9.984, -8.25], [-0.177, 3.852, -7.394], [-0.587, 12.085, -7.165], [-7.891, 8.055, -7.0], [0.039, 7.907, -6.892], [-3.266, 12.175, -7.188], [-4.028, 8.109, -6.924], [0.002, 2.052, -5.643], [-0.047, 5.825, -5.727], [0.018, 10.06, -5.647], [-4.025, 5.989, -5.678], [-4.003, 10.176, -5.705], [-4.004, 14.021, -5.684], [-6.015, 6.015, -4.253], [-6.015, 10.024, -4.253], [2.005, 6.015, -4.253], [-2.005, 2.005, -4.253], [-2.005, 6.015, -4.253], [-2.005, 10.024, -4.253], [-6.015, 8.019, -2.835], [2.005, 4.01, -2.835], [2.005, 8.019, -2.835], [-2.005, 4.01, -2.835], [-2.005, 8.019, -2.835], [-2.005, 12.029, -2.835], [-4.01, 4.01, -1.418], [-4.01, 8.019, -1.418], [-4.01, 12.029, -1.418], [0.0, 0.0, -1.418], [0.0, 4.01, -1.418], [0.0, 8.019, -1.418], [-4.01, 6.015, 0.0], [-4.01, 10.024, 0.0], [-4.01, 14.034, 0.0], [0.0, 2.005, 0.0], [0.0, 6.015, 0.0], [0.0, 10.024, 0.0], [-2.005, 2.005, 1.418], [-2.005, 6.015, 1.418], [-2.005, 10.024, 1.418], [-6.015, 6.015, 1.418], [-6.015, 10.024, 1.418], [2.005, 6.015, 1.418], [-2.005, 4.01, 2.835], [-2.005, 8.019, 2.835], [-2.005, 12.029, 2.835], [-6.015, 8.019, 2.835], [2.005, 4.01, 2.835], [2.005, 8.019, 2.835], [0.0, 0.0, 4.253], [0.0, 4.01, 4.253], [0.0, 8.019, 4.253], [-4.01, 4.01, 4.253], [-4.01, 8.019, 4.253], [-4.01, 12.029, 4.253], [-0.012, 2.0, 5.676], [0.045, 5.994, 5.68], [-0.026, 10.046, 5.688], [-4.012, 6.014, 5.656], [-3.971, 10.039, 5.671], [-4.064, 14.025, 5.668], [-2.042, 14.004, 7.018], [-5.986, 10.101, 7.04], [-1.985, 6.011, 7.037], [1.974, 9.914, 7.097], [-2.008, 10.107, 7.177], [2.012, 6.007, 7.215], [-6.08, 8.038, 8.32], [-1.921, 3.982, 8.431], [-1.946, 7.994, 8.478], [1.685, 8.004, 8.622], [-2.103, 12.167, 8.64], [-5.794, 11.949, 8.646], [-0.138, 0.328, 9.58], [-4.048, 7.734, 9.62], [0.021, 11.892, 9.789], [0.161, 4.177, 9.874], [-0.519, 7.752, 10.548], [-2.5, 12.79, 11.152], [-1.918, 4.073, 11.168], [-5.337, 11.402, 11.241], [1.369, 5.99, 11.416], [-0.951, 10.185, 11.422], [-0.785, 1.869, 11.506], [-3.088, 6.222, 11.537], [-3.454, 15.112, 11.553], [-4.327, 9.122, 11.574], [-4.361, 4.347, 12.509], [0.51, 3.812, 12.522], [-0.774, 6.166, 12.619], [-3.104, 10.952, 12.664], [-6.513, 9.268, 12.697], [-4.582, 13.27, 12.716], [-5.331, 6.916, 12.704], [-2.12, 8.482, 12.717], [2.424, 7.719, 12.782], [1.064, 10.114, 12.79], [-1.875, 4.1, 13.864], [-3.089, 6.395, 14.046], [-5.454, 11.237, 14.121], [0.138, 8.092, 14.143], [-0.659, 1.784, 14.122], [-2.307, 12.967, 14.167], [-4.284, 8.901, 14.176], [1.326, 5.744, 14.211], [-3.473, 15.304, 14.211], [-1.075, 10.427, 14.242], [-4.074, 4.469, 15.444], [0.353, 3.709, 15.449], [-0.898, 6.064, 15.426], [-2.118, 8.436, 15.446], [-4.497, 13.284, 15.48], [-3.285, 10.911, 15.476], [-5.23, 6.894, 15.468], [2.372, 7.738, 15.478], [-6.501, 9.294, 15.474], [1.154, 10.118, 15.476], [-3.071, 6.462, 16.886], [-5.49, 11.296, 16.805], [0.129, 8.094, 16.739], [-2.261, 12.905, 16.78], [-0.669, 1.703, 16.848], [-1.868, 4.088, 16.843], [-4.284, 8.908, 16.837], [1.323, 5.725, 16.808], [-1.073, 10.469, 16.795], [-3.461, 15.287, 16.822], [-5.281, 6.889, 18.186], [0.346, 3.699, 18.172], [-2.076, 8.492, 18.183], [-4.494, 13.309, 18.193], [1.131, 10.093, 18.174], [-4.094, 4.465, 18.169], [-6.487, 9.284, 18.188], [-0.863, 6.097, 18.175], [-3.263, 10.901, 18.182], [2.348, 7.701, 18.184], [-4.283, 8.901, 19.538], [1.347, 5.691, 19.565], [-1.078, 10.492, 19.587], [-3.475, 15.3, 19.561], [-1.869, 4.087, 19.495], [-3.072, 6.475, 19.525], [-5.482, 11.295, 19.536], [0.136, 8.099, 19.546], [-2.278, 12.904, 19.545], [-0.67, 1.688, 19.538], [-6.493, 9.291, 20.904], [-0.863, 6.087, 20.891], [-3.28, 10.893, 20.886], [2.348, 7.693, 20.906], [-4.075, 4.482, 20.89], [-5.28, 6.895, 20.902], [0.332, 3.692, 20.893], [-2.088, 8.485, 20.895], [-4.481, 13.298, 20.913], [1.148, 10.109, 20.893], [-5.486, 11.292, 22.311], [0.134, 8.12, 22.244], [-2.264, 12.906, 22.29], [-0.681, 1.696, 22.274], [-3.069, 6.471, 22.308], [-4.29, 8.896, 22.258], [1.347, 5.688, 22.27], [-1.066, 10.484, 22.233], [-3.476, 15.301, 22.273], [-1.869, 4.102, 22.271]]}}, {"contact_face": "(110)", "contact_strains_percent": [6.2, 0.2], "area_angstrom2": 64.3, "formula": "As36Ga32Rh53V15", "electron_barrier_eV": 0.76, "hole_barrier_eV": 0.46, "interface_energy_J_per_m2": 0.74, "k_mesh": [6, 2, 1], "largest_force_eV_per_angstrom": 0.109, "relaxation_settled": true, "thickest_mixed_layer_angstrom": 2.1, "contact_atoms": 68, "contact_atoms_over_3.6_angstrom_from_the_semiconductors": 38, "structure_from_the_learned_potential": {"lattice_angstrom": [[4.01, 4.01, 0.0], [-8.019, 8.019, 0.0], [-2.328, 2.553, 38.348]], "species": ["Rh", "Rh", "Rh", "Rh", "Rh", "Rh", "V", "V", "V", "Rh", "Rh", "Rh", "As", "Rh", "Rh", "Rh", "Rh", "Rh", "As", "As", "As", "Rh", "Rh", "Rh", "Ga", "Ga", "Ga", "Ga", "As", "As", "As", "As", "Ga", "Ga", "Ga", "Ga", "As", "As", "As", "As", "Ga", "Ga", "Ga", "Ga", "As", "As", "As", "As", "Ga", "Ga", "Ga", "Ga", "As", "As", "As", "As", "Ga", "Ga", "Ga", "Ga", "As", "As", "As", "As", "Ga", "Ga", "Ga", "Ga", "As", "As", "As", "As", "Ga", "Ga", "Ga", "Ga", "As", "As", "As", "As", "Ga", "Ga", "Ga", "Rh", "Ga", "As", "As", "As", "Rh", "Rh", "Rh", "Rh", "Rh", "As", "Rh", "Rh", "V", "V", "V", "Rh", "Rh", "Rh", "Rh", "Rh", "Rh", "Rh", "V", "V", "V", "Rh", "Rh", "Rh", "Rh", "Rh", "Rh", "Rh", "Rh", "Rh", "V", "V", "V", "Rh", "Rh", "Rh", "Rh", "Rh", "Rh", "Rh", "Rh", "Rh", "V", "V", "V", "Rh", "Rh", "Rh"], "cartesian_positions_angstrom": [[-5.031, 8.702, -15.402], [-2.895, 10.639, -15.395], [2.343, 5.413, -15.382], [0.421, 3.286, -15.37], [-2.277, 6.0, -15.349], [-0.299, 7.99, -15.327], [-2.841, 8.357, -14.24], [2.789, 3.114, -14.167], [0.108, 5.453, -14.159], [0.587, 0.877, -14.162], [-4.562, 6.394, -14.015], [-1.854, 3.715, -13.998], [-3.936, 4.286, -12.902], [-5.202, 8.824, -12.758], [-3.0, 10.506, -12.734], [-1.801, 6.432, -12.717], [0.539, 3.167, -12.692], [2.244, 5.336, -12.683], [-3.173, 8.203, -11.676], [-5.162, 11.058, -11.582], [-0.001, 5.261, -11.495], [-7.492, 8.851, -11.247], [-2.108, 4.025, -11.134], [-1.007, 8.778, -10.815], [-5.615, 7.116, -10.732], [-1.378, 1.889, -10.102], [-2.928, 5.956, -9.876], [1.621, 2.166, -9.543], [-1.972, 7.93, -8.67], [-6.011, 8.061, -8.475], [-1.997, 3.872, -8.574], [1.942, 4.214, -8.398], [-3.93, 8.06, -7.145], [-0.033, 7.893, -7.164], [-0.066, 4.083, -7.059], [3.981, 3.986, -7.054], [0.001, 2.024, -5.682], [-0.015, 6.024, -5.615], [-4.0, 5.978, -5.755], [-4.001, 10.01, -5.657], [-6.015, 6.015, -4.253], [2.005, 2.005, -4.253], [2.005, 6.015, -4.253], [-2.005, 6.015, -4.253], [-6.015, 8.019, -2.835], [2.005, 4.01, -2.835], [-2.005, 4.01, -2.835], [-2.005, 8.019, -2.835], [-4.01, 4.01, -1.418], [-4.01, 8.019, -1.418], [4.01, 4.01, -1.418], [0.0, 4.01, -1.418], [-4.01, 6.015, 0.0], [-4.01, 10.024, 0.0], [0.0, 2.005, 0.0], [0.0, 6.015, 0.0], [2.005, 6.015, 1.418], [-2.005, 6.015, 1.418], [-6.015, 6.015, 1.418], [2.005, 2.005, 1.418], [-2.005, 4.01, 2.835], [-2.005, 8.019, 2.835], [-6.015, 8.019, 2.835], [2.005, 4.01, 2.835], [4.01, 4.01, 4.253], [0.0, 4.01, 4.253], [0.0, 8.019, 4.253], [-4.01, 8.019, 4.253], [-0.008, 1.991, 5.614], [-0.068, 6.039, 5.657], [-4.016, 6.016, 5.757], [-3.958, 10.013, 5.68], [-2.042, 2.073, 6.96], [-6.015, 9.914, 6.995], [-2.001, 6.005, 7.21], [-6.021, 6.085, 7.246], [1.842, 4.005, 8.186], [-1.777, 3.903, 8.563], [-1.903, 8.036, 8.636], [-5.807, 8.15, 8.701], [3.879, 3.983, 9.323], [-3.776, 3.825, 9.859], [0.279, 3.282, 9.941], [1.048, 1.187, 11.021], [-2.44, 8.244, 11.036], [-4.887, 10.528, 11.259], [-4.404, 6.18, 11.267], [-0.136, 5.644, 11.292], [1.183, 3.774, 12.332], [-0.048, 7.903, 12.369], [-2.648, 10.489, 12.384], [-2.198, 6.112, 12.417], [-4.499, 8.405, 12.45], [-0.958, 1.475, 12.543], [-1.564, 3.607, 13.631], [-6.906, 8.878, 13.765], [-2.213, 8.32, 13.846], [0.237, 5.588, 13.864], [-4.955, 10.706, 13.877], [-4.406, 6.119, 13.933], [0.73, 3.224, 14.992], [2.71, 5.217, 15.012], [0.127, 7.83, 15.063], [-1.963, 5.878, 15.069], [-2.696, 10.603, 15.085], [-4.604, 8.525, 15.102], [-4.361, 6.135, 16.465], [-6.923, 8.962, 16.362], [-1.566, 3.574, 16.294], [-2.246, 8.249, 16.389], [-5.006, 10.872, 16.396], [0.366, 5.513, 16.401], [0.045, 7.868, 17.704], [-2.635, 10.581, 17.713], [2.728, 5.177, 17.688], [-1.984, 5.875, 17.698], [-4.595, 8.541, 17.723], [0.679, 3.182, 17.668], [-2.253, 8.256, 19.016], [-5.037, 10.83, 19.011], [0.469, 5.593, 19.027], [-4.315, 6.191, 19.039], [-6.937, 8.914, 19.026], [-1.652, 3.503, 18.991], [-1.946, 5.837, 20.341], [-4.636, 8.522, 20.356], [0.701, 3.245, 20.308], [0.043, 7.884, 20.334], [-2.639, 10.555, 20.349], [2.749, 5.2, 20.317], [-4.253, 6.281, 21.693], [-6.872, 8.921, 21.725], [-1.705, 3.447, 21.605], [-2.311, 8.188, 21.636], [-4.986, 10.863, 21.628], [0.433, 5.589, 21.638]]}, "structure_relaxed_in_r2scan": {"lattice_angstrom": [[4.01, 4.01, 0.0], [-8.019, 8.019, 0.0], [-2.341, 2.569, 38.326]], "species": ["Rh", "Rh", "Rh", "Rh", "Rh", "Rh", "V", "V", "V", "Rh", "Rh", "Rh", "As", "Rh", "Rh", "Rh", "Rh", "Rh", "As", "As", "As", "Rh", "Rh", "Rh", "Ga", "Ga", "Ga", "Ga", "As", "As", "As", "As", "Ga", "Ga", "Ga", "Ga", "As", "As", "As", "As", "Ga", "Ga", "Ga", "Ga", "As", "As", "As", "As", "Ga", "Ga", "Ga", "Ga", "As", "As", "As", "As", "Ga", "Ga", "Ga", "Ga", "As", "As", "As", "As", "Ga", "Ga", "Ga", "Ga", "As", "As", "As", "As", "Ga", "Ga", "Ga", "Ga", "As", "As", "As", "As", "Ga", "Ga", "Ga", "Rh", "Ga", "As", "As", "As", "Rh", "Rh", "Rh", "Rh", "Rh", "As", "Rh", "Rh", "V", "V", "V", "Rh", "Rh", "Rh", "Rh", "Rh", "Rh", "Rh", "V", "V", "V", "Rh", "Rh", "Rh", "Rh", "Rh", "Rh", "Rh", "Rh", "Rh", "V", "V", "V", "Rh", "Rh", "Rh", "Rh", "Rh", "Rh", "Rh", "Rh", "Rh", "V", "V", "V", "Rh", "Rh", "Rh"], "cartesian_positions_angstrom": [[-5.0, 8.685, -15.393], [-2.884, 10.643, -15.397], [2.372, 5.381, -15.369], [0.426, 3.28, -15.34], [-2.286, 5.975, -15.384], [-0.298, 7.988, -15.307], [-2.819, 8.404, -14.23], [2.773, 3.06, -14.162], [0.17, 5.456, -14.169], [0.608, 0.863, -14.128], [-4.533, 6.394, -14.022], [-1.84, 3.727, -14.01], [-3.922, 4.307, -12.915], [-5.176, 8.766, -12.757], [-2.96, 10.502, -12.723], [-1.826, 6.402, -12.765], [0.511, 3.143, -12.677], [2.252, 5.347, -12.688], [-3.161, 8.156, -11.672], [-5.162, 11.026, -11.632], [0.015, 5.27, -11.548], [-7.5, 8.86, -11.253], [-2.111, 4.075, -11.127], [-0.98, 8.733, -10.801], [-5.606, 7.079, -10.694], [-1.404, 1.89, -10.113], [-2.94, 5.947, -9.801], [1.619, 2.177, -9.555], [-1.982, 7.92, -8.644], [-6.013, 8.068, -8.464], [-2.01, 3.854, -8.565], [1.943, 4.219, -8.395], [-3.927, 8.085, -7.13], [-0.043, 7.906, -7.148], [-0.073, 4.091, -7.06], [3.982, 3.998, -7.054], [-0.001, 2.031, -5.679], [-0.013, 6.027, -5.609], [-4.004, 5.994, -5.751], [-4.008, 10.027, -5.65], [-6.015, 6.015, -4.253], [2.005, 2.005, -4.253], [2.005, 6.015, -4.253], [-2.005, 6.015, -4.253], [-6.015, 8.019, -2.835], [2.005, 4.01, -2.835], [-2.005, 4.01, -2.835], [-2.005, 8.019, -2.835], [-4.01, 4.01, -1.418], [-4.01, 8.019, -1.418], [4.01, 4.01, -1.418], [0.0, 4.01, -1.418], [-4.01, 6.015, 0.0], [-4.01, 10.024, 0.0], [0.0, 2.005, 0.0], [0.0, 6.015, 0.0], [2.005, 6.015, 1.418], [-2.005, 6.015, 1.418], [-6.015, 6.015, 1.418], [2.005, 2.005, 1.418], [-2.005, 4.01, 2.835], [-2.005, 8.019, 2.835], [-6.015, 8.019, 2.835], [2.005, 4.01, 2.835], [4.01, 4.01, 4.253], [0.0, 4.01, 4.253], [0.0, 8.019, 4.253], [-4.01, 8.019, 4.253], [-0.009, 1.991, 5.605], [-0.078, 6.043, 5.657], [-4.021, 6.02, 5.766], [-3.951, 10.011, 5.682], [-2.044, 2.079, 6.948], [-6.014, 9.887, 6.981], [-2.004, 6.007, 7.223], [-6.024, 6.074, 7.27], [1.836, 3.992, 8.155], [-1.758, 3.9, 8.558], [-1.886, 8.03, 8.678], [-5.798, 8.156, 8.714], [3.861, 3.978, 9.305], [-3.745, 3.774, 9.863], [0.284, 3.27, 9.914], [1.044, 1.151, 11.002], [-2.42, 8.235, 11.101], [-4.889, 10.525, 11.26], [-4.404, 6.158, 11.283], [-0.105, 5.613, 11.264], [1.106, 3.637, 12.361], [-0.0, 7.858, 12.373], [-2.662, 10.527, 12.373], [-2.164, 6.057, 12.401], [-4.531, 8.412, 12.43], [-0.982, 1.45, 12.554], [-1.556, 3.588, 13.652], [-6.881, 8.947, 13.746], [-2.229, 8.29, 13.835], [0.222, 5.642, 13.866], [-4.883, 10.74, 13.865], [-4.393, 6.122, 13.881], [0.734, 3.23, 15.025], [2.733, 5.214, 15.004], [0.104, 7.855, 15.051], [-1.96, 5.858, 15.052], [-2.661, 10.635, 15.059], [-4.591, 8.55, 15.06], [-4.374, 6.135, 16.475], [-6.977, 8.94, 16.369], [-1.601, 3.504, 16.299], [-2.249, 8.254, 16.365], [-4.975, 10.902, 16.388], [0.402, 5.546, 16.384], [0.058, 7.906, 17.692], [-2.613, 10.561, 17.702], [2.748, 5.224, 17.676], [-1.974, 5.912, 17.681], [-4.6, 8.552, 17.687], [0.719, 3.194, 17.674], [-2.306, 8.175, 19.009], [-5.027, 10.849, 18.998], [0.347, 5.511, 19.024], [-4.276, 6.234, 19.025], [-6.946, 8.897, 19.006], [-1.599, 3.571, 18.988], [-1.944, 5.872, 20.344], [-4.621, 8.552, 20.325], [0.725, 3.236, 20.309], [0.073, 7.906, 20.331], [-2.607, 10.574, 20.343], [2.726, 5.227, 20.298], [-4.33, 6.246, 21.676], [-6.907, 8.869, 21.693], [-1.706, 3.44, 21.59], [-2.288, 8.234, 21.631], [-4.951, 10.896, 21.619], [0.423, 5.591, 21.603]]}}], "notes_on_the_results": {"notes": ["in cells 1 and 4 the two interfaces together are rich in the semiconductor's anions, as the search could choose among a face's endings and add atoms; a real contact with fewer to draw on could have another barrier", "in 1 of its 4 cells the two crystals have mixed, so the interface isn't abrupt: the barrier there is that of the mixed layer found, and not of the contact's own crystal and face, and the interface energy includes the heat of that reaction, as far as this thin cell and short search let it go", "the search could add or remove atoms at the chemical potentials given, as if from a reservoir, and the interface energy includes what that gained; had the two crystals been their only source, with pure elements left over, the same cells would give 0.99 J/m², or less if those elements reacted in turn", "the calculated gap is 0.2 to 0.4 eV narrower than the measured one"]}, "run_times": ["structure search with the learned potential PET-MAD, 6 runs (127 to 207 atoms): 636 to 1,475 s each on 16 vCPUs (AMD EPYC).", "r²SCAN relaxation in our DFT code, 3 runs (127 to 140 atoms): 181 to 321 s each on 16 vCPUs (AMD EPYC, Intel Xeon).", "r²SCAN single point in our DFT code (140 atoms): 1,333 s on 16 vCPUs (AMD EPYC).", "r²SCAN single point in our DFT code, 2 runs (127 to 136 atoms): 235 to 259 s each on 16 vCPUs (AMD EPYC).", "r²SCAN relaxation in our DFT code (207 atoms): 395 s on 60 vCPUs (AMD EPYC).", "r²SCAN single point in our DFT code (207 atoms): 436 s on 60 vCPUs (AMD EPYC)."]}